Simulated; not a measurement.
{"formula": "Rb2ScSi4O10F", "space_group": "I4/m", "property": "relaxed structure and formation energy", "method": {"name": "r²SCAN", "program": "dft", "known_error": "On oxides and halides in our tests, it missed measured formation enthalpies by 0.07 eV per atom and volumes by 1% on average. Its competing phases and elements may have used any of our builds. Put on one zero, their energies agreed within 0.13 meV per atom in nine of ten, but about one magnetic run in fifty ended in another state."}, "notes": ["A learned potential took the relaxation's first steps, and DFT finished it. No distortion of lower symmetry was looked for, except any that an order of spins or orbitals brings, so the crystal may be unstable against one.", "The hull is built from a list of measured and predicted phases of these elements, in the same method. Most of those were relaxed by a learned potential and then loosely by DFT, which in a few left the potential's cell as it was.", "In our tests the cohesive energies of 22 transition metals missed by 0.4 eV per atom on average, and a compound carries its elements' errors in proportion.", "A label such as O1 counts that element's sites, in the structure's order.", "The gap in r²SCAN is typically 20 to 30% too narrow, by our tests."], "structure": {"cell": {"a": 11.3, "c": 8.328}, "sites": [["Rb", "8h", 0.1866, 0.191, 0], ["Sc", "4e", 0, 0, 0.2572], ["Si", "16i", 0.009, 0.6863, 0.3097], ["O", "8h", 0.1794, 0.4582, 0], ["O", "16i", 0.0006, 0.8164, 0.2415], ["O", "16i", 0.1156, 0.3849, 0.284], ["F", "2a", 0, 0, 0], ["F", "2b", 0, 0, 0.5]], "relaxed_in": "r²SCAN", "before_relaxation": {"source": "a measured one from the Crystallography Open Database", "space_group": "I4/m", "cell": {"a": 11.262, "c": 8.305}, "sites": [["Rb", "8h", 0.1888, 0.193, 0], ["Sc", "4e", 0, 0, 0.2573], ["Si", "16i", 0.008, 0.6864, 0.3096], ["O", "8h", 0.1805, 0.4616, 0], ["O", "16i", 0.0004, 0.8165, 0.2414], ["O", "16i", 0.1155, 0.3844, 0.2812], ["F", "2a", 0, 0, 0], ["F", "2b", 0, 0, 0.5]]}}, "values": {"formation_energy_eV_per_atom": -3.114, "energy_above_hull_meV_per_atom": 0, "cohesive_energy_eV_per_atom": 6.09, "band_gap_eV": 5.48, "gap_is_direct": false, "least_direct_gap_eV": 5.53, "density_g_per_cm3": 3.17, "volume_Å3_per_atom": 14.77, "magnetic_order": "none", "dimensions_of_bonding": 3, "is_polar": false, "nearest_neighbours_Å": {"Si–O": 1.58, "Sc–F": 2.02, "Rb–O": 2.92}, "neighbours": {"Rb": "9 O at 2.92 to 3.32 Å and 1 F at 3.02 Å", "Sc": "2 F at 2.02 and 2.14 Å and 4 O at 2.08 Å [ScF₂O₄ octahedron, angles 86 to 94°]", "Si": "4 O (1 at 1.58, 1 at 1.63 and 2 at 1.64 Å) [SiO₄ tetrahedron, angles 106 to 114°]", "O1": "2 Si at 1.63 Å (153° apart) and 1 Rb at 3.02 Å", "O2": "1 Si at 1.58 Å, 1 Sc at 2.08 Å (Si–O–Sc 155°) and 2 Rb at 2.92 and 2.95 Å", "O3": "2 Si at 1.64 Å (147° apart) and 2 Rb at 2.99 and 3.32 Å", "F1": "2 Sc at 2.14 Å (180° apart) and 4 Rb at 3.02 Å", "F2": "2 Sc at 2.02 Å (180° apart)"}, "shortest_distances_of_other_pairs_Å": {"Si–Si": 3.14, "Sc–Si": 3.57, "Rb–Si": 3.6, "Rb–Sc": 3.7}, "lowest_mixture_of_other_formulas": [{"formula": "Rb2Si4O9", "space_group": "P-1", "share_of_atoms": 0.667, "formation_energy_eV_per_atom": -2.859, "structure_is_by_analogy": true}, {"formula": "Sc2Si2O7", "space_group": "C2/m", "share_of_atoms": 0.244, "formation_energy_eV_per_atom": -3.441, "structure_is_from": "the Materials Project"}, {"formula": "Rb2ScF5", "space_group": "C2/m", "share_of_atoms": 0.089, "formation_energy_eV_per_atom": -3.697, "structure_is_by_analogy": true}], "energy_above_that_mixture_meV_per_atom": -39}, "measured": ["Measured at 298 K: a = 11.262 Å and c = 8.305 Å (Kahlenberg et al., Journal of Solid State Chemistry, 2014; COD 1562201). The relaxed volume is 0.9% larger. In the measured cell, the relaxed fractional coordinates put every atom within 0.04 Å of its measured place.", "Measured: volume 14.63 Å³/atom (298 K, diffraction)."], "notes_on_the_results": {"notes": ["Through its 4 O and 2 F, Sc shares corners with 2 Sc (Sc–F–Sc 180°) and 4 Si. Through its 4 O, Si shares corners with 1 Sc and 3 Si (Si–O–Si 147 to 153°). That count leaves out Rb.", "The formation energy is relative to bcc Rb, hcp Sc (ferromagnetic in r²SCAN, unlike the real metal; the moments lower that metal by about 40 meV per Sc atom), diamond Si, O₂ molecules and F₂ molecules.", "Another structure of this formula, a measured one (COD 1562200) in space group P2_1/m, lies 4 meV per atom below the crystal, which counts as a tie, and has nearly the same volume.", "The relaxed crystal is itself among the listed phases, one from the Materials Project, and the Materials Project or the COD lists a sample in its space group.", "No moments survive from a start with parallel spins.", "The band gap is indirect, from the zone-boundary point k = (1, 0, 0) to Γ. The least direct gap lies at Γ. Here k is in the reciprocal axes of the conventional cell."]}, "run_times": {"relaxation_and_ground_state": ["The learned potential PET-MAD, first guess at the structure, which DFT may not use (36 atoms): 10 s on 4 vCPUs (Intel Xeon).", "r²SCAN single point, 2 runs (36 atoms): 10 s (3×3×3 k-mesh, spin-polarised) and 15 s (96 k-points) on 16 vCPUs (AMD EPYC).", "r²SCAN relaxation (36 atoms, 3×3×3 k-mesh, 5 steps): 14 s on 16 vCPUs (AMD EPYC).", "r²SCAN single point with band energies, 2 runs (36 atoms, 3×3×3 k-mesh): 8 s (bands at 6 k-points) and 11 s (bands at 27 k-points) on 16 vCPUs (AMD EPYC).", "Together these used 16 vCPU-minutes."]}}